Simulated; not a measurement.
{"formula": "In2AlN3", "space_group": "Cmc2_1", "property": "point defect", "of": {"defect": "Si on Al's site"}, "method": {"name": "r²SCAN supercell at one k-point, searched from several starting structures in PBEsol, corrected for its size, and set against HSE06's band edges", "program": "VASP 6.6.1, with our DFT code for the band edges and the permittivity, and pydefect 0.10.1 for the correction", "known_error": "Twenty donors' levels were 0.15 eV from measured ones on average, but the seven deeper than 0.1 eV were 0.4 off and the worst 1.4; formation energies were 0.5 eV off for Schottky and Frenkel pairs, nearly all in halides, and a like calculation of neutral oxygen vacancies was 0.8 eV off."}, "notes": ["Charges from +1 to −1 were calculated, in a supercell of 72 atoms whose images lie 10.2 Å apart. There, at one mean-value k-point, away from Γ, VASP relaxed eight defect structures with PBEsol, and then, with r²SCAN, the best at each charge that the defect held. A relaxation stops, often at its first step in the second functional, once it is predicted to gain under 4 meV more in the first or 8 meV in the second, and that gain is counted. One that runs out of steps may have up to 50 meV left. The size correction (after Kumagai and Oba) uses a static permittivity of 10.5 to 12.1 by axis.", "Only the nearest neighbours are listed, so longer bonds may be left out.", "The remaining notes are on the crystal's structure and ground state.", "The gap in r²SCAN is typically 20 to 30% too narrow, by our tests."], "caution": "Some of these results are doubtful; see the notes after them.", "structure": {"cell": {"a": 10.206, "b": 5.874, "c": 5.442}, "sites": [["In", "8b", 0.1619, 0.1736, 0], ["Al", "4a", 0, 0.341, 0.4976], ["N", "4a", 0, 0.3681, 0.1487], ["N", "8b", 0.1512, 0.1817, 0.601]], "relaxed_in": "r²SCAN", "starting_structure": "a calculated one from the Alexandria database"}, "values": {"host_band_gap_eV": 2.06, "stable_charges": [1, 0], "transition_levels": [{"charges": "+1/0", "above_valence_band_eV": 2.04, "below_conduction_band_eV": 0.02, "kind": "shallow donor"}], "formation_energy_with_fermi_level_at_valence_band_top_eV": {"+1": -2.17, "0": -0.13}, "formation_energy_with_fermi_level_in_mid_gap_eV": -1.14, "growth_for_these_energies": {"chemical_potentials_from_elements_at_0_K_eV": {"Si": -2.73, "Al": -3.06}, "in_equilibrium_with": ["the phases into which the crystal would decompose, in its place", "elemental In", "solid AlN from the Materials Project", "solid InN from the Materials Project", "solid Si₃N₄ from the Materials Project"]}}, "ground_state": {"method": "r²SCAN", "program": "our DFT code", "energy_above_hull_meV_per_atom": 12, "magnetic_order": "none"}, "notes_on_the_results": {"notes": ["Its formation energy is below zero at every Fermi level, so either the crystal takes up this defect in bulk, or a competing phase that would limit it isn't listed.", "Aligned by the mean electrostatic potential, HSE06's valence-band top lies 0.55 eV below r²SCAN's, and its conduction-band bottom 0.13 eV above r²SCAN's, whose gap is 1.38 eV with the supercell's settings. Unless it is said below, a deep level stays put while those edges move, so its depth changes by that edge's shift.", "The level (+1/0) is shallow: no deeper state of its electron was found by a search that began in PBEsol, and a hydrogen-like model with a calculated band mass of 0.17 free-electron masses binds it by roughly 0.019 eV.", "At a charge of +1, it has 4 N at 1.79 Å, where Al had 4 N at 1.90 Å.", "By these energies the crystal can't form from N₂ at 1000 K and 1 bar (−1.03 eV for N), so, of the growths that its competing phases allow, the one that needs the least of that gas is taken, whether or not it is the best. These energies put the crystal 12 meV per atom above its competing phases of other formulas, which is within the functional's error, so it is taken as level with them, which narrows the chemical potentials' range or fixes them.", "At a charge of −1 the extra electrons spread widely from each of the search's usual starting structures that settled in PBEsol, whose conduction band lies too low. So three distorted starting structures were relaxed again at a k-point where that band lies 0.84 eV higher. None gave a settled structure with those electrons localised in the gap. A DX centre isn't ruled out."]}, "run_times": {"this_property": ["Our DFT code, r²SCAN single point (12 atoms, 72 k-points): 8 s on 4 vCPUs (Intel Xeon Platinum 8259CL).", "Our DFT code, HSE06 single point with band energies (12 atoms, 90 k-points, bands at 1 k-point): 50 s on 16 vCPUs (AMD EPYC).", "Our DFT code, r²SCAN single point with band energies (12 atoms, 150 k-points, bands at 4 k-points): 12 s on 4 vCPUs (AMD EPYC).", "Our DFT code, r²SCAN DFPT Γ-point phonons, permittivity and Born charges with their ground state (12 atoms, 144 k-points, 576-point k-mesh for the density and further k-points of its own for the field's response): 8.1 min on 4 vCPUs (Intel Xeon 6975P-C).", "pydefect, finite-size charge corrections, 7 runs: 2 s each on 4 vCPUs (Intel Xeon), summing to 14 s.", "Its runs, timed or not, include those on the perfect crystal, and any on an element, but not those behind its hull of competing phases."]}}